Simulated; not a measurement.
{"formula": "ScO", "space_group": "R-3m", "property": "optical response and colour of a metal", "method": {"name": "r²SCAN", "program": "dft", "known_error": "In our tests on 21 metals, its reflectance near 633 nm missed the measured one by 4 percentage points in the median, but by 19 to 28 in copper, TiN and AuAl₂, and in an earlier test by 38 in VN."}, "notes": ["The spectrum is that of independent particles, without local fields or spin–orbit coupling. The free electrons' damping isn't calculated, but taken as 0.1 eV. The transitions between bands are smeared by 0.1 eV, and their lifetimes, which would smooth peaks and dips, are left out.", "A reflectance is a flat surface's at normal incidence, and the colour is that of its mirror reflection in daylight. They and ε are means over polarisations. The film is free-standing and has that mean ε, and the sunlight is AM1.5G. The sphere is far smaller than the wavelength, and a value for a range is a mean over photon energy.", "The lowest plasmon is taken as the first energy at which ε₁ rises through zero with an ε₂ under 2, or under 5 if that zero is sharp. The strongest peak of energy loss can lie far higher."], "caution": "The crystal's structure or ground state is in some doubt; see the notes after the results.", "values": {"unscreened_plasma_energy_of_free_electrons_eV": 1.72, "least_unscreened_plasma_energy_over_polarisations_eV": 0.7, "polarisation_of_plasmon_and_onset": "across c", "lowest_plasmon_eV": 3.39, "interband_onset_eV": null, "width_of_clear_window_above_plasmon_eV": 0.77, "reflectance_percent": {"450 nm": 40, "550 nm": 44, "633 nm": 45, "650 nm": 45}, "permittivity_at_633_nm": {"ε1": -2.5, "ε2": 9.7}, "interband_ε2": {"0.5 eV": 30, "0.75 eV": 15, "1 eV": 11, "1.25 eV": 9.5, "1.5 eV": 10, "2 eV": 8.9, "3 eV": 2.6, "5 eV": 2.0}, "plasmonic_quality_−ε1/ε2_at_633_nm": 0.25, "colour_CIELAB": {"L*": 72, "a*": 0, "b*": 4, "C*": 4}, "sunlight_absorbed_by_an_opaque_piece_percent": 59, "daylight_through_a_10_nm_film_percent": 54, "width_of_hyperbolic_range_eV": 0.06, "absorption_of_a_small_sphere_in_water_um2_per_um3": {"400 to 700 nm": 39, "700 to 1350 nm": 7.4}, "mean_interband_ε2_from_800_to_2500_nm": 13}, "structure": {"cell": {"a": 3.291, "c": 18.194}, "sites": [["Sc", "3a", 0, 0, 0], ["Sc", "3b", 0, 0, 0.5], ["O", "6c", 0, 0, 0.1117]], "relaxed_in": "r²SCAN", "starting_structure": "a calculated one from the Alexandria database"}, "ground_state": {"method": "r²SCAN", "program": "dft", "energy_above_hull_meV_per_atom": 100, "magnetic_order": "none"}, "notes_on_the_results": {"notes": ["The free electrons' plasma energy is 1.72 eV (2.0 across c and 0.7 along c). The plasmon is given for light polarised across c, where the crystal conducts best. That polarisation's ε₁ first rises through zero at 1.20 eV, but with an ε₂ of 14 that is too damped to count as a plasmon. The lowest zero that is sharp, or has little loss, is the plasmon at 3.39 eV. By axis, the lowest plasmons are: 3.39 eV (a zero at 1.20 eV is too damped) across c and none under 8 eV along c.", "Up to 8 eV, the mean ε₂ of the transitions between bands has local peaks of 13 at 1.8 eV, 3.0 at 4.6 eV and 4.7 at 6.2 eV. For light polarised across c, the ε₂ of the transitions between bands is already over 1 at 0.3 eV, the lowest energy that is looked at, so no onset is given. But it falls under 1 higher up. Counting only energies below 5 eV, it stays there longest from 3.28 eV, and that stretch ends at 4.16 eV. It stays under 1 from the plasmon up to 4.16 eV, which is a clear window of 0.77 eV.", "At 633 nm, by axis, ε is −5.3 + 12i across c and 3.2 + 4.2i along c. Depending on the polarisation, it reflects 56% across c and 21% along c, a contrast of 35 points.", "Between 0.5 and 5 eV, a small sphere of it in water absorbs with its most prominent peak at 3.01 eV, where its cross-section for each volume is 76 μm² per μm³ and ε is −2.2 + 2.2i for the polarisation that absorbs most. The sphere's plasmon needs ε₁ near −3.5 and a small ε₂.", "From 3.09 eV to 3.15 eV the crystal is hyperbolic: ε₁ is negative for one polarisation and positive for another, and in both larger in size than ε₂. The loss matters least at 3.12 eV, where ε is −1.6 + 1.6i across c and 3.0 + 2.9i along c. Its lower end is set by the positive ε₁, and just beyond it ε is 3.0 + 3.0i along c. Its upper end is set by the negative ε₁, and just beyond it ε is −1.4 + 1.4i across c.", "The remaining notes are on the crystal's structure and ground state.", "The ground state's bands, in r²SCAN, touch or overlap only slightly, and that functional can close a real gap."]}, "run_times": {"this_property": ["r²SCAN single point with independent-particle optics (4 atoms, 1,323 k-points, 47 bands, k·p interpolation between the k-points): 40 s on 4 vCPUs (Intel Xeon)."]}}